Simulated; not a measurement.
{"formula": "La2MgZrO6", "space_group": "R-3", "property": "effective masses", "method": {"name": "r²SCAN without spin–orbit coupling or phonons, as the bare bands' conductivity masses, averaged over each edge's carriers at 300 K", "program": "The DFT code and BoltzTraP2 26.3.1"}, "notes": ["A carrier's mass is the harmonic mean over directions.", "The distance to the next band is the least at one k-point, among the states within 0.1 eV of the edge.", "Coordinates of k are in the reciprocal axes of the conventional cell.", "The remaining notes are on the crystal's structure and ground state.", "The gap in r²SCAN is typically 20 to 30% too narrow, by our tests."], "caution": "Some of these results are doubtful; see the notes after them.", "structure": {"cell": {"a": 5.752, "c": 13.805}, "sites": [["La", "6c", 0, 0, 0.2471], ["Mg", "3a", 0, 0, 0], ["Zr", "3b", 0, 0, 0.5], ["O", "18f", 0.0011, 0.4125, 0.7503]], "relaxed_in": "r²SCAN", "starting_structure": "a calculated one from the Alexandria database"}, "values": {"electron_mass_mₑ": 3.3, "electron_masses_by_direction_mₑ": {"in the ab plane": 4.0, "along c": 2.5}, "electron_density_of_states_mass_mₑ": 6.5, "effective_density_of_conduction_states_at_300_K_per_cm3": 4.2e+20, "conduction_bottom_at": "zone-boundary point k = (0.5, 0, 0.5)", "distance_to_the_next_conduction_band_eV": 0.12, "hole_mass_mₑ": 1.9, "hole_masses_by_direction_mₑ": {"in the ab plane": 3.4, "along c": 1.0}, "hole_density_of_states_mass_mₑ": 2.1, "effective_density_of_valence_states_at_300_K_per_cm3": 7.8e+19, "valence_top_at": "Γ", "distance_to_the_next_valence_band_eV": 0.16}, "ground_state": {"method": "r²SCAN", "program": "dft", "energy_above_hull_meV_per_atom": 24, "magnetic_order": "none"}, "notes_on_the_results": {"notes": ["The remaining notes are on the crystal's structure and ground state.", "Another structure of this formula, one from Alexandria in space group P2_1/c, lies 20 meV per atom below the crystal."], "on_the_method": {"known_error": "We have no test on bands as narrow as its electrons', whose masses depend strongly on the functional, and whose real carriers often hop as small polarons, while in our tests the holes' masses of nine semiconductors were 13% off HSE06's."}}, "run_times": {"this_property": ["r²SCAN single point with band energies (10 atoms, 4×4×4 k-mesh, bands at 74 k-points): 9 s on 4 vCPUs (AMD EPYC).", "r²SCAN single point with band energies, 4 runs (10 atoms, 4×4×4 k-mesh): from 7 s (bands at 288 k-points) to 8 s (bands at 320 k-points) on 16 vCPUs (AMD EPYC), summing to 29 s.", "BoltzTraP2, band interpolation and Boltzmann transport (10 atoms, 9 bands, 590 irreducible k-points): 13 s on 4 vCPUs (AMD EPYC).", "Together these used 9.2 vCPU-minutes."]}}